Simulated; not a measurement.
{"formula": "HgZr2Br4", "space_group": "C2/m", "property": "refractive index and optical absorption", "method": {"name": "r²SCAN+rVV10 by independent particles, moved to HSE06's gap, without excitons, local fields, phonons or spin–orbit coupling", "program": "dft", "known_error": "In our tests on 54 crystals with direct gaps over 1.2 eV, it missed the refractive index measured below the gap by 3% on average, while Abbe numbers were about a quarter too high, and absorption near the edge was often only half the measured."}, "notes": ["Local fields would lower the index and the absorption most for light polarised perpendicular to its layers. In our tests on four layered semiconductors, that index less the one within the layers was 0.2 to 0.6 too high, so a large birefringence may be half the real one, and a small one many times too small or of the wrong sign. If p, d or f levels of Hg form a band edge, spin–orbit coupling mixes them, which can brighten a weak or forbidden transition, though not one that parity forbids, and can shrink the spread between polarisations.", "The onsets share the error of HSE06's gap. In our tests on 150 semiconductors to which it gave 1 to 4 eV, HSE06 missed the measured gap by 0.3 eV on average, and was up to about 1 eV too narrow in ionic ones.", "Coordinates of k are in the reciprocal axes of the conventional cell."], "caution": "Some of these results are doubtful; see the notes after them.", "values": {"refractive_index_at_long_wavelengths": 2.83, "electronic_permittivity": 8.34, "refractive_index_at_589_nm": 2.99, "refractive_index_at_589_nm_by_polarisation": {"nearly perpendicular to the bc plane": 2.37, "at 4° from c": 3.02, "along b": 3.56}, "birefringence_at_long_wavelengths": 1.392, "birefringence_at_589_nm": 1.187, "abbe_number": null, "onset_of_direct_absorption_at_1_per_μm_eV": 1.1, "onset_above_band_gap_eV": 0.1, "onset_of_direct_absorption_at_10_per_μm_eV": 1.37, "direct_absorption_at_589_nm_per_μm": 8.9, "efficiency_of_an_ideal_solar_cell_0.5_μm_thick_by_direct_absorption_percent": 28.4}, "structure": {"cell": {"a": 18.86, "b": 3.464, "c": 6.436, "beta": 90.46}, "sites": [["Hg", "2a", 0, 0, 0], ["Zr", "4i", 0.253, 0, 0.3052], ["Br", "4i", 0.1407, 0, 0.5741], ["Br", "4i", 0.3319, 0, 0.9259]], "relaxed_in": "r²SCAN+rVV10", "starting_structure": "a calculated one from the Alexandria database"}, "ground_state": {"method": "r²SCAN+rVV10", "program": "dft", "energy_above_hull_meV_per_atom": 81, "magnetic_order": "none"}, "notes_on_the_results": {"notes": ["Every transition is moved up by 0.39 eV, which makes the least direct gap 1.01 eV, as in HSE06. That is also its band gap, to within 0.02 eV.", "The transition across r²SCAN+rVV10's least direct gap, at a point near k = (0.02, 0.18, −0.01), is weak: its Kane energy 2|p|²/m is 0.11 eV, as a mean over polarisations. The first transition at that point whose mean Kane energy is 1 eV or more lies 0.49 eV higher.", "Some polarisation reaches 1 per μm at 1.02 eV, and at 1.26 eV all of them do, a spread of 0.24 eV. The first polarisation lies at 37° from c and the last along b, 90° apart.", "Up to 8 eV, the mean ε₂, smoothed by 0.1 eV, has peaks of 11 at 1.5 eV, 5.8 at 2.3 eV, 6.7 at 3.5 eV and 6.5 at 7.4 eV.", "Light of 589 nm lies above the direct gap, so the index there is the real part of a complex one, which we haven't tested and which can change fast with the wavelength. The mean index rises by 0.0739 from 656 to 486 nm, for an Abbe number of 27.1, which doesn't count, since the crystal absorbs at or near those wavelengths.", "The mean indices, the absorption, its onsets and the efficiency are from n and k averaged over the three principal polarisations, whose permittivities are the eigenvalues of the complex tensor. The electronic permittivity is the mean of those eigenvalues in the static limit, and so needn't be the mean index squared. At 589 nm the three polarisations have indices of 2.37, 3.02 and 3.56, and coefficients 4πk/λ of 0.27, 0.37 and 26 per μm. The onsets that are given for single polarisations are for linear ones, which needn't be these. Where the polarisations differ much, a real film or powder can be far from their mean, depending on its grains' size and orientation.", "Sunlight (AM1.5G) offers 48.3 mA/cm² above the band gap of 1.00 eV, of which a film 500 nm thick on a mirror, with no reflection at its front, absorbs 43.7. With only the radiative loss of a perfect absorber with that gap, a film's efficiency would be 28.4%.", "The remaining notes are on the crystal's structure and ground state.", "The crystal's relaxation moved far from the starting structure.", "At its size, the gap in r²SCAN+rVV10 is typically 20 to 40% too narrow, by our tests, and can be under half the real one."]}, "run_times": {"this_property": ["HSE06 single point with band energies (7 atoms, 100 k-points, bands at 5 k-points): 21 s on 16 vCPUs (Intel Xeon).", "r²SCAN+rVV10 single point with independent-particle optics (7 atoms, 160 k-points, 80-point k-mesh for the optics, 84 bands, k·p interpolation between the k-points): 28 s on 4 vCPUs (AMD EPYC).", "r²SCAN+rVV10 single point with independent-particle optics (7 atoms, 160 k-points, 1 k-point for the optics, 22 empty bands): 18 s on 4 vCPUs (AMD EPYC).", "Together these used 8.7 vCPU-minutes."]}}